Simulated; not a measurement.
{"formula": "YPd8Zn2", "space_group": "C2/m", "property": "plasma frequency and Fermi velocity", "method": {"name": "r²SCAN", "program": "The DFT code and BoltzTraP2 26.3.1", "known_error": "In our tests on 28 metals, its plasma frequencies missed the measured ones by 13% in the median and were mostly too high, most of all in the magnets Fe and FeSn, at 1.7 and 2.6 times the measured."}, "notes": ["BoltzTraP2 interpolated the bands from 2691 irreducible k-points. The sums over the Fermi surface are at 300 K, without spin–orbit coupling. The plasma frequency is Drude's, unscreened. All electrons are taken to have one mean free path λ, which isn't calculated. Correlations that make electrons heavier are left out."], "values": {"plasma_frequency_eV": 3.5, "rms_fermi_velocity_1e5_m_per_s": 5.01, "resistivity_times_mean_free_path_1e-16_ohm_m2": 22.6, "lowest_plasma_frequency_eV": 3.09, "highest_plasma_frequency_eV": 4.07, "resistivity_times_mean_free_path_along_best_axis_1e-16_ohm_m2": 18.0, "resistivity_times_mean_free_path_along_worst_axis_1e-16_ohm_m2": 25.9}, "structure": {"cell": {"a": 13.923, "b": 4.078, "c": 6.328, "beta": 108.05}, "sites": [["Y", "2a", 0, 0, 0], ["Pd", "4i", 0.1023, 0, 0.4753], ["Pd", "4i", 0.1838, 0, 0.9265], ["Pd", "4i", 0.3506, 0, 0.784], ["Pd", "4i", 0.4549, 0, 0.278], ["Zn", "4i", 0.276, 0, 0.3482]], "relaxed_in": "r²SCAN", "starting_structure": "a calculated one from the Alexandria database"}, "ground_state": {"method": "r²SCAN", "program": "dft", "energy_above_hull_meV_per_atom": 53, "magnetic_order": "none"}, "notes_on_the_results": {"notes": ["The plasma frequency is 4.07 eV at 9° from the normal to the bc plane, 3.28 at 9° from c and 3.09 along b, with a root mean square of 3.50. On their own k-mesh, these sums have 0.29 states per eV and atom at the Fermi level.", "The resistivity times λ is 18.0 × 10⁻¹⁶ Ω m² at 2° from the normal to the bc plane and 25.9 across that direction, with a harmonic mean of 22.6."]}, "run_times": {"this_property": ["r²SCAN single point with band energies, 9 runs (11 atoms, 300 k-points): from 11 s (bands at 121 k-points) to 37 s (bands at 348 k-points) on 16 vCPUs, summing to 4.1 min.", "BoltzTraP2, band interpolation and Boltzmann transport, 4 runs (11 atoms): from 4 s (5 bands, 121 irreducible k-points) to 52 s (6 bands, 2,691 irreducible k-points) on 4 vCPUs (AMD EPYC), summing to 69 s.", "Together these used 70 vCPU-minutes."]}}